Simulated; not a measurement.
{"property": "core-level binding energies and their shifts (XPS)", "surface": "amorphous HfO₂ with 6.7 F per nm²", "species": "AcOH (acetic acid), after a reaction on the surface. It is split into C2H3O2 (bonded to the surface's Hf) and H (bonded to the surface's O). Within the adsorbate 1 O–H bond opened.", "structure_from": "r²SCAN+rVV10 in our DFT code relaxed it, after a search with a learned potential. That search was for the whole adsorbate and met this product on the way, so other products may lie lower, and the barrier to it wasn't calculated. In that functional it lies at -1.80 eV from the clean slab and the free adsorbate.", "series": ["Core levels of the products of the adsorption of AcOH on amorphous HfO₂, changing how the surface is ended"], "slab": "The slab was cut from a glass that the learned potential PET-MAD-S 1.6 quenched from the melt, and that r²SCAN+rVV10 relaxed to zero stress. Its lower part is held, and carries three split water molecules. That potential placed the water, and annealed the slab, and r²SCAN+rVV10 then chose among several forms. The top's F atoms took the places of the hydroxyls from four split water molecules. Here its cell has 57 O, 28 Hf, 8 F, 10 H and 2 C in all, on 1.19 nm², which makes 0.84 of the added species per nm². This is one patch of 1.2 nm² of one glass, whose sites differ from each other and from other patches'. The clean face is metastable, as a rearranged form of a slab of 97 atoms lies about 0.3 eV lower in r²SCAN+rVV10.", "definition": "A binding energy is the energy that takes one electron out of that atom's core shell, with the other electrons relaxed and the nuclei held, as in the main line of an X-ray photoelectron spectrum (XPS). It counts from the clean face's vacuum level, with the substrate's own lines held where they are on the clean face, as spectra are aligned in practice. A measured spectrum counts from the sample's Fermi level, and so lies several eV lower, so it's the distances between the lines here, the substrate's included, that compare with one. A shift is this line less the other, so that a positive one is a higher binding energy. Its initial-state part is the change in the depth of the shell's Kohn–Sham level without a hole, and its final-state part is the rest, which is negative where the hole is better screened. Satellites, multiplets and vibrations are left out.", "method": "Plane-wave PAW DFT in VASP 6.6.1, in r²SCAN, HSE06 and PBEsol, all on that one structure, with a cutoff of 450 eV, real-space projectors, Gaussian smearing of 0.05 eV, the Γ point, and the Coulomb kernel cut off across the vacuum. The PAW files are O, Hf_sv_GW, F, H and C. Each energy is the difference of two self-consistent total energies, with and without the hole (ΔSCF). The hole is spherical and has no spin, and the rest of the core is frozen. The runs have no spin. The electron leaves the slab. Our own classical correction turns the thin slab, with a hole in every cell, into a thick solid with one hole. It treats the hole as a charge in a layered dielectric (after Komsa and Pasquarello, Phys. Rev. Lett. 110, 095505, 2013), whose permittivity is the slab's own answer to a field in r²SCAN. With a hole the bands' fillings are held, with few or no empty bands, so VASP's warnings of too few bands and of their order are expected. The energy is minimised until a step gains under 3 meV, or for at most 16 steps (twice, if those still gain over 30), in PBEsol from the ground state's orbitals, and then in each other functional from the last one's. That aims at the state which grows out of the ground state, though where the hole pulls an empty level down, electrons can drift into it. Charges are Bader's, from critic2, and count the hole's own. They're only a rough guide to a shift, since a hole makes its atom's basin swell, and the border between two atoms of one element moves easily. So a species' gain of Bader electrons overstates what the hole draws from the slab, most of all where its atom is bonded to the surface. A bond here is a distance within about 0.4 Å of the sum of two covalent radii.", "scale": "The calculation gives only differences, so each functional is made to match one measured line of each element, which no shift depends on: O 1s at 539.9 eV in H2O gas (as given by Ozaki et al., 2016); C 1s at 290.84 eV in CH4 gas (as given by Wang and Chong, 2025); Hf 4f7/2 at 14.2 eV from the Fermi level in hafnium (as given by the X-Ray Data Booklet), with HSE06 made to match r²SCAN on HfCl4 gas instead. ", "known_errors": "Our lab check was on OH, water and small molecules on oxides, half of them on TiO₂. r²SCAN missed 14 measured shifts between two lines of one element in one sample by 0.30 eV on average, or 11% of their mean size (HSE06 by 0.31 eV and PBEsol by 0.29 eV), and by 1.1 at most, and had the right sign in 14 of the 14 of 0.2 eV or more. It missed 4 distances between lines of unlike elements by 0.34 eV on average, or 0.16% (HSE06 by 0.26 eV and PBEsol by 0.53 eV), and by 0.5 at most. That met our own marks. It had no case like this one, with such a species on this sort of substrate, so these values' errors may be larger. A transition metal's own line in a compound is less sure: r²SCAN missed 6 measured shifts of Ti, Cr, Fe and Co between gases by 0.45 eV on average, or 18% (HSE06 by 0.30 eV). The scale of Hf is set in a metallic crystal, and carries over to other materials less well. On such scales r²SCAN's binding energies of gases were off from measurements by -0.1 to +0.1 eV for Sn, -1.2 to -0.3 eV for Ti, -1.1 to -0.3 eV for Cr, +0.3 to +0.4 eV for Fe and +0.2 to +0.9 eV for Co (at most 0.3%), and no other element was tested. A distance between such a line and another element's has that error too, and shifts between like compounds should be surer. On the molecules by which we chose the PAW files, r²SCAN's shifts differed on average from those of all-electron PySCF, whose whole core relaxes, by 0.03 eV for O (2%; 8 molecules; 0.05 eV in the final-state part alone), 0.05 eV for C (1%; 10 molecules; 0.03 eV in the final-state part alone) and 0.04 eV for Hf (2%; 3 molecules; 0.25 eV in the final-state part alone). In tests on a few insulators and semiconductors, a line moved by 0.03 eV on average and 0.16 at most with the holes twice as far apart, at the same coverage (21 holes, in PBEsol); by 0.03 eV on average and 0.10 at most with a thicker slab (9 holes, in PBEsol); by 0.01 eV on average and 0.08 at most with a finer k-mesh (15 holes, in PBEsol); by 0.03 eV on average and 0.13 at most with a cutoff of 600 eV and exact projectors (9 holes, in r²SCAN). Between our thin slabs of one compound, the distance of the substrate's own lines from each other varies by up to about 0.4 eV (0.7 in SrTiO₃). No shift of a surface species from a free molecule was checked against measurements, and such a one also has the error of the face's vacuum level. The lines are for this coverage, and include the field of the species in the other cells. In three PBEsol tests outside metals, a quarter of the coverage moved a line by 0.14 to 0.37 eV, or 14 to 27% of the species' change to the vacuum level. A line also depends on its structure: bonds 0.02 Å shorter moved one molecule's Hf 4f by 0.22 eV.", "substrate": {"about": "Its own lines are of a hole on one atom near the clean slab's middle, which is only 7 Å under its outermost atoms, moved by their initial-state shifts to the mean of that element's atoms there.", "binding_energy_eV": {"Hf 4f7/2": {"r²SCAN": 21.88, "HSE06": 21.89, "PBEsol": 21.55}, "O 1s": {"r²SCAN": 535.63, "HSE06": 535.63, "PBEsol": 535.78}}, "standard_deviation_of_those_atoms'_levels_in_r²SCAN_eV": {"Hf": 0.26, "O": 0.31}, "electronic_permittivity_in_the_slab's_middle_in_r²SCAN": 4.3, "change_of_the_vacuum_level_from_the_clean_face's_in_r²SCAN_eV": -0.39}, "lines": [{"line": "O 1s", "atom": "O1", "which_is": "O in C2H3O2, bonded to C, and to Hf of the surface", "atoms_like_it_with_itself": 2, "bond_lengths_ang": {"C": [1.27], "surface Hf": [2.19]}, "height_over_the_clean_face's_outermost_heavy_atom_ang": -1.3, "binding_energy_eV": {"r²SCAN": 537.87, "HSE06": 537.87, "PBEsol": 537.89}, "shifts": [{"from": "the substrate's own line", "eV": {"r²SCAN": 2.24, "HSE06": 2.24, "PBEsol": 2.12}, "initial-state_part_in_r²SCAN_eV": 1.09, "final-state_part_in_r²SCAN_eV": 1.15}, {"from": "free AcOH's O bonded to C", "eV": {"r²SCAN": -0.32, "HSE06": -0.33, "PBEsol": -0.37}, "initial-state_part_in_r²SCAN_eV": 1.45, "final-state_part_in_r²SCAN_eV": -1.77}], "in_r²SCAN": {"bader_charge_without_and_with_the_hole_e": [-1.26, -0.73], "species'_gain_of_bader_electrons_with_the_hole": 0.19, "range_of_the_like_atoms'_initial-state_shifts_from_this_one_eV": [0.0, 0.06], "correction_for_the_hole's_images_already_included_eV": 2.74}}, {"line": "C 1s", "atom": "C2", "which_is": "C in C2H3O2, bonded to 2 O and C", "atoms_like_it_with_itself": 1, "bond_lengths_ang": {"O": [1.27, 1.27], "C": [1.49]}, "height_over_the_clean_face's_outermost_heavy_atom_ang": -0.5, "doubt": "Its energy was slow to settle, probably as electrons drifted into a level that the hole pulls down. So every functional's value may include some or all of that transfer, and a measured line may be split, or lie higher. ", "binding_energy_eV": {"r²SCAN": 294.72, "HSE06": 295.04, "PBEsol": 294.56}, "shifts": [{"from": "free AcOH's C bonded to 2 O and C", "eV": {"r²SCAN": -0.54, "HSE06": -0.44, "PBEsol": -0.61}, "initial-state_part_in_r²SCAN_eV": 1.3, "final-state_part_in_r²SCAN_eV": -1.84}], "in_r²SCAN": {"bader_charge_without_and_with_the_hole_e": [1.63, 0.48], "species'_gain_of_bader_electrons_with_the_hole": 0.25, "correction_for_the_hole's_images_already_included_eV": 2.77}}, {"line": "C 1s", "atom": "C3", "which_is": "C in C2H3O2, bonded to 3 H and C", "atoms_like_it_with_itself": 1, "bond_lengths_ang": {"H": [1.09, 1.09, 1.09], "C": [1.49]}, "height_over_the_clean_face's_outermost_heavy_atom_ang": 1.0, "binding_energy_eV": {"r²SCAN": 291.11, "HSE06": 291.16, "PBEsol": 291.06}, "shifts": [{"from": "free AcOH's C bonded to 3 H and C", "eV": {"r²SCAN": -0.47, "HSE06": -0.45, "PBEsol": -0.5}, "initial-state_part_in_r²SCAN_eV": 0.59, "final-state_part_in_r²SCAN_eV": -1.06}], "in_r²SCAN": {"bader_charge_without_and_with_the_hole_e": [0.02, -1.11], "species'_gain_of_bader_electrons_with_the_hole": 0.13, "correction_for_the_hole's_images_already_included_eV": 3.08}}, {"line": "Hf 4f7/2", "atom": "Hf4", "which_is": "surface Hf bonded to F and 5 O, and to O of the species", "atoms_like_it_with_itself": 1, "bond_lengths_ang": {"F": [1.97], "O": [2.02, 2.07, 2.14, 2.3, 2.38], "species O": [2.19]}, "height_over_the_clean_face's_outermost_heavy_atom_ang": -3.3, "binding_energy_eV": {"r²SCAN": 22.18, "HSE06": 22.19, "PBEsol": 21.8}, "shifts": [{"from": "the substrate's own line", "eV": {"r²SCAN": 0.29, "HSE06": 0.31, "PBEsol": 0.24}, "initial-state_part_in_r²SCAN_eV": 0.14, "final-state_part_in_r²SCAN_eV": 0.15}], "in_r²SCAN": {"bader_charge_without_and_with_the_hole_e": [2.68, 2.83], "correction_for_the_hole's_images_already_included_eV": 2.4}}, {"line": "O 1s", "atom": "O5", "which_is": "surface O bonded to H and 3 Hf", "atoms_like_it_with_itself": 1, "bond_lengths_ang": {"H": [0.97], "Hf": [2.17, 2.32, 2.38]}, "height_over_the_clean_face's_outermost_heavy_atom_ang": -3.4, "binding_energy_eV": {"r²SCAN": 537.93, "HSE06": 537.94, "PBEsol": 537.91}, "shifts": [{"from": "the substrate's own line", "eV": {"r²SCAN": 2.3, "HSE06": 2.31, "PBEsol": 2.13}, "initial-state_part_in_r²SCAN_eV": 1.36, "final-state_part_in_r²SCAN_eV": 0.94}], "in_r²SCAN": {"bader_charge_without_and_with_the_hole_e": [-1.3, -0.91], "correction_for_the_hole's_images_already_included_eV": 2.43}}, {"line": "Hf 4f7/2", "atom": "Hf6", "which_is": "surface Hf bonded to 3 O and 3 F, and to O of the species", "atoms_like_it_with_itself": 1, "bond_lengths_ang": {"O": [2.02, 2.02, 2.17], "F": [2.11, 2.14, 2.25], "species O": [2.13]}, "height_over_the_clean_face's_outermost_heavy_atom_ang": -2.5, "binding_energy_eV": {"r²SCAN": 22.88, "HSE06": 22.92, "PBEsol": 22.48}, "shifts": [{"from": "the substrate's own line", "eV": {"r²SCAN": 0.99, "HSE06": 1.04, "PBEsol": 0.92}, "initial-state_part_in_r²SCAN_eV": 0.74, "final-state_part_in_r²SCAN_eV": 0.25}], "in_r²SCAN": {"bader_charge_without_and_with_the_hole_e": [2.74, 2.91], "correction_for_the_hole's_images_already_included_eV": 2.47}}], "agreement_of_the_functionals": {"shifts_whose_sign_they_agree_on": 7, "shifts_whose_sign_they_disagree_on": 0, "their_mean_span": "0.11 eV, or 11% of the shifts' mean size"}, "clean_face's_top_atoms'_binding_energies_in_r²SCAN_eV": ["Hf bonded to 5 O and F, 3.2 Å deep: 22.53", "O bonded to 3 Hf, 2.7 Å deep: 535.73", "Hf bonded to 6 O and F, 3.5 Å deep: 22.35", "Hf bonded to 5 F and O, 1.8 Å deep: 23.44", "Hf bonded to 3 O and 4 F, 2.7 Å deep: 22.87", "Hf bonded to 4 O and 2 F, 3.4 Å deep: 22.77"], "structure": {"about": "In Å, with z along the outward normal. The atoms with lines are numbered, and the rest of the species and the slab's nearest atoms follow.", "cell_ang": [[11.045, 0.0, 0.0], [-0.301, 10.819, 0.0], [0.0, 0.0, 25.0]], "atoms": ["O1 0.00 0.00 0.00", "C2 -0.95 0.13 0.83", "C3 -0.64 0.06 2.29", "Hf4 -0.02 -0.97 -1.97", "O5 -1.46 0.92 -2.08", "Hf6 -3.41 0.56 -1.21", "O -2.16 0.31 0.50", "H -0.90 -0.95 2.63", "H -1.26 0.76 2.84", "H 0.41 0.22 2.47", "H -1.05 1.43 -1.36", "F -1.56 -1.77 -1.03", "O -4.09 1.75 -2.70", "O -3.48 -0.78 -2.73", "O -0.89 -1.38 -3.74", "O 2.01 -1.38 -1.93", "F -4.63 -1.07 -0.63", "O 0.89 0.70 -2.94", "F -5.08 1.60 -0.38", "F -2.74 2.60 -0.58", "O 0.36 -3.20 -2.40", "Hf -0.41 2.15 -3.76", "O -2.06 3.30 -3.64", "O -1.03 0.77 -5.09", "O 4.69 0.16 -2.27", "Hf -5.98 2.27 -2.18", "Hf 2.83 0.02 -3.29", "Hf -2.73 -0.75 -4.63", "Hf -5.35 -1.75 -2.55", "Hf -0.19 -3.12 -4.54", "O 0.44 3.68 -2.52", "Hf 2.58 -3.27 -2.54"]}, "run_times": ["the ground state of a slab in VASP, in PBEsol and then r²SCAN and then HSE06, with its answer to a field (105 atoms): 2,044 s on 16 vCPUs (Intel Xeon).", "a core hole of a slab in VASP, in PBEsol and then r²SCAN and then HSE06, 6 runs (105 atoms): 1,236 to 2,387 s each on 16 vCPUs (AMD EPYC, Intel Xeon)."]}